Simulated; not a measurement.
{"formula": "Ba2CeGeO6", "space_group": "Fm-3m", "property": "effective masses", "method": {"name": "r²SCAN without spin–orbit coupling or phonons, as the bare bands' conductivity masses, averaged over each edge's carriers at 300 K", "program": "The DFT code and BoltzTraP2 26.3.1"}, "notes": ["The distance to the next band is the least at one k-point, among the states within 0.1 eV of the edge.", "Values are capped at 50 mₑ. A heavier mass is only rough, and the interpolation's noise can make it far too light.", "The remaining notes are on the crystal's structure and ground state.", "The gap in r²SCAN is typically 20 to 30% too narrow, by our tests."], "caution": "Some of these results are doubtful; see the notes after them.", "values": {"electron_mass_mₑ": "over 50", "electron_density_of_states_mass_mₑ": "over 50", "conduction_bottom_at": "L", "distance_to_the_next_conduction_band_eV": 0.27, "hole_mass_mₑ": 2.6, "hole_density_of_states_mass_mₑ": 8.9, "effective_density_of_valence_states_at_300_K_per_cm3": 6.6e+20, "valence_top_at": "Γ", "distance_to_the_next_valence_band_eV": 0.0}, "structure": {"cell": {"a": 8.312}, "sites": [["Ba", "8c", 0.25, 0.25, 0.25], ["Ce", "4a", 0, 0, 0], ["Ge", "4b", 0.5, 0.5, 0.5], ["O", "24e", 0.2685, 0, 0]], "relaxed_in": "r²SCAN", "starting_structure": "a calculated one from the Alexandria database"}, "ground_state": {"method": "r²SCAN", "program": "dft", "energy_above_hull_meV_per_atom": 64, "magnetic_order": "none"}, "notes_on_the_results": {"notes": ["The conduction band comes within 0.02 eV of its bottom at Γ too.", "Electrons, whose edge lies at L: 2000 mₑ in all directions. Their band comes within 0.02 eV of that edge at Γ, where the gap counts as direct. Their density-of-states mass, with all bands and valleys, is 60 mₑ. At the edge's own wavevector, the next band lies 0.28 eV higher. Among the states within 0.1 eV of the edge, that vertical distance falls to about 0.27 eV.", "Three bands meet at the valence top, to within 5 meV.", "With spin–orbit coupling the conduction bottom is at X, so the electrons' masses may differ from these.", "The gap of these bands, 2.25 eV, is well under HSE06's with spin–orbit coupling, 3.79, so their edges may be other states than the real ones, or have other shapes.", "The conduction band may be cerium's 4f, which r²SCAN misplaces."], "on_the_method": {"known_error": "We have no test on bands as narrow as its electrons', whose masses depend strongly on the functional, and whose real carriers often hop as small polarons."}}, "run_times": {"this_property": ["r²SCAN single point with band energies, 5 runs (10 atoms, 4×4×4 k-mesh): from 5 s (bands at 1 k-point) to 21 s (bands at 116 k-points) on 4 vCPUs (Intel Xeon), summing to 62 s.", "r²SCAN single point with band energies, 2 runs (10 atoms, 4×4×4 k-mesh, bands at 320 k-points): 9 to 10 s each on 16 vCPUs (Intel Xeon).", "BoltzTraP2, band interpolation and Boltzmann transport (10 atoms, 8 bands, 330 irreducible k-points): 18 s on 4 vCPUs (AMD EPYC).", "Together these used 10 vCPU-minutes."]}}